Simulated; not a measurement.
{"formula": "AmNbO4", "space_group": "P2/c", "property": "magnetic ground state among collinear orders", "method": {"name": "r²SCAN", "program": "dft", "known_error": "On compounds of Ce, Yb and the actinides in our tests, it told rightly whether a magnet has a net moment or is an antiferromagnet in 29 of 41, and gave moments to 30 of 43 that have no magnetic order."}, "notes": ["The moments are spins alone, and a site's is that within a sphere whose radius is about 0.4 of its atom's shortest bond.", "The values with spin–orbit coupling rest on a further run, with no atom moved and the spins started along c. All the others leave it out.", "Nearly all the compounds of Am from which the hull is built are copies of like elements' compounds, so a missing competing phase is likelier than usual.", "A partly filled 5f shell has several states in r²SCAN, and a calculation can end in one that is up to 0.1 eV per atom above the lowest, with another gap and another ranking of the magnetic orders. In our tests against measurement, r²SCAN bound trivalent americium too weakly, by about 0.8 eV for each Am atom, and tetravalent by 0.4. So it can make americium divalent where it really isn't.", "The moments on americium are the spins alone, without the orbital moment. In trivalent americium, the usual kind, the orbital moment cancels the spin, so americium may really have no moment.", "r²SCAN puts the filled 5f levels of americium too high and the empty ones too low, so the real gap may be much wider than r²SCAN's, as it was by 1.5 to 2 eV in our tests of three dioxides.", "The ground state's two gaps alone don't show whether spin–orbit coupling has inverted the bands.", "With spin–orbit coupling a gap in r²SCAN is usually too narrow, unless the bands are inverted, so it needn't be nearer the real one than the gap without."], "caution": "Some of these results are doubtful; see the notes after them.", "values": {"magnetic_order": "antiferromagnetic", "kind_of_order_is_decided_in_this_method": true, "net_moment_μB_per_formula_unit": 0.0, "site_moments_μB": {"Am": [5.45, -5.45]}, "with_spin_orbit": {"sizes_of_spin_moments_μB": {"Am": 5.27}}, "without_it_on_the_same_k_points": {"sizes_of_spin_moments_μB": {"Am": 5.45}}, "list_of_orders": [{"order": "the ground state's order (spins opposed in all of the Am–Am pairs at 3.80 Å, all at 3.94 Å and none at 5.23 Å)", "energy_meV_per_magnetic_atom": -9.5}, {"order": "spins opposed in all of the Am–Am pairs at 3.80 Å, all at 3.94 Å and all at 5.23 Å", "energy_meV_per_magnetic_atom": -9.3}, {"order": "spins opposed in none of the Am–Am pairs at 3.80 Å, all at 3.94 Å and none at 5.23 Å", "energy_meV_per_magnetic_atom": -5.2}, {"order": "spins opposed in all of the Am–Am pairs at 3.80 Å, none at 3.94 Å and all at 5.23 Å", "energy_meV_per_magnetic_atom": -5.0}, {"order": "parallel spins", "energy_meV_per_magnetic_atom": 0}]}, "structure": {"cell": {"a": 5.225, "b": 5.543, "c": 5.412, "beta": 95.73}, "sites": [["Am", "2e", 0, 0.2412, 0.25], ["Nb", "2f", 0.5, 0.6983, 0.25], ["O", "4g", 0.2609, 0.0841, 0.6019], ["O", "4g", 0.2698, 0.4419, 0.981]], "relaxed_in": "r²SCAN", "starting_structure": "a guess, made by putting other elements into another crystal's structure, with its cell estimated from like compounds, by learned potentials and a fit to DFT's volumes"}, "ground_state": {"method": "r²SCAN", "program": "dft", "energy_above_hull_meV_per_atom": 6}, "notes_on_the_results": {"notes": ["By their coarse meshes of k-points, the list's energies can be several meV off.", "The crystal lies 6 meV per atom above another structure of this formula, one built by analogy with a form of NdNbO₄, in space group C2/c.", "Spins are opposed in all of the Am–Am pairs at 3.80 Å and in all at 3.94 Å. The spins form alternating (001) layers, 2.7 Å apart.", "This is the lowest state found from 12 collinear starts. The list's distances and energies, per Am, are from rougher runs with fewer k-points, on the structure relaxed from parallel spins. With the full k-points, and relaxed only where that promised a gain, this state lies 9.5 meV per Am below parallel spins. Relaxing this order promised next to no gain, so its structure is the one to which the parallel start relaxed. The list leaves out further states, from −4.8 up."]}}